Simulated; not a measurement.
{"formula": "CaMgF4", "space_group": "Cmc2_1", "property": "effective masses", "method": {"name": "r²SCAN without spin–orbit coupling or phonons, as the bare bands' conductivity masses, averaged over each edge's carriers at 300 K", "program": "The DFT code and BoltzTraP2 26.3.1", "known_error": "We have no test on bands as narrow as its holes', whose masses depend strongly on the functional, and whose real carriers often hop as small polarons, while in our tests the electrons' masses of 12 semiconductors were 8% off HSE06's."}, "notes": ["A carrier's mass is the harmonic mean over directions.", "The distance to the next band is the least at one k-point, among the states within 0.1 eV of the edge.", "Coordinates of k are in the reciprocal axes of the conventional cell.", "The remaining notes are on the crystal's structure and ground state.", "The gap of a halide in r²SCAN is typically 25 to 35% too narrow, by our tests."], "caution": "The crystal's structure or ground state is in some doubt; see the notes after the results.", "values": {"electron_mass_mₑ": 0.66, "electron_masses_by_direction_mₑ": {"along b": 0.61, "along c": 0.68, "along a": 0.68}, "electron_density_of_states_mass_mₑ": 0.65, "effective_density_of_conduction_states_at_300_K_per_cm3": 1.3e+19, "conduction_bottom_at": "Γ", "distance_to_the_next_conduction_band_eV": 1.61, "hole_mass_mₑ": 9.5, "hole_masses_by_direction_mₑ": {"along a": 5.2, "along b": 16, "along c": 17}, "hole_density_of_states_mass_mₑ": 16, "effective_density_of_valence_states_at_300_K_per_cm3": 1.6e+21, "valence_top_at": "near k = (0.5, 0.5, 0.19)", "distance_to_the_next_valence_band_eV": 0.0}, "structure": {"cell": {"a": 3.823, "b": 14.432, "c": 5.364}, "sites": [["Ca", "4a", 0, 0.1698, 0], ["Mg", "4a", 0, 0.4156, 0.0614], ["F", "4a", 0, 0.0952, 0.594], ["F", "4a", 0, 0.2946, 0.2629], ["F", "4a", 0, 0.3354, 0.7653], ["F", "4a", 0, 0.4637, 0.4089]], "relaxed_in": "r²SCAN", "starting_structure": "a calculated one from the Alexandria database"}, "ground_state": {"method": "r²SCAN", "program": "dft", "energy_above_hull_meV_per_atom": 63, "magnetic_order": "none"}, "notes_on_the_results": {"notes": ["The remaining notes are on the crystal's structure and ground state.", "The crystal's relaxation began in space group Cm with 12 atoms in the primitive cell, and ended within 0.03 Å of the higher symmetry of space group Cmc2_1.", "Another structure of this formula, one from Alexandria in space group C2/c, lies 26 meV per atom below the crystal."]}, "run_times": {"this_property": ["r²SCAN single point with band energies, 2 runs (12 atoms, 72 k-points): 8 s (bands at 1 k-point) and 24 s (bands at 104 k-points) on 4 vCPUs (AMD EPYC).", "r²SCAN single point with band energies, 4 runs (12 atoms, 72 k-points): from 10 s (bands at 203 k-points) to 15 s (bands at 320 k-points) on 16 vCPUs (AMD EPYC), summing to 50 s.", "BoltzTraP2, band interpolation and Boltzmann transport (12 atoms, 7 bands, 551 irreducible k-points): 7 s on 4 vCPUs (AMD EPYC).", "Together these used 16 vCPU-minutes."]}}